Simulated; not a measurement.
{"formula": "As2O3", "space_group": "P2_1/c", "property": "relaxed structure and ground state", "method": {"name": "r²SCAN", "program": "dft", "in_general": "The crystal is relaxed with density functional theory in a plane-wave PAW code, using r²SCAN, a meta-GGA functional, with spin. DFT starts from a learned potential's guess (PET-MAD or PET-OMat) where that lies near the starting structure, and from the starting structure too where the guess goes far. A few collinear magnetic orders are tried wherever a moment survives, and the relaxation keeps the starting symmetry unless such an order lowers it. All this is at 0 K, for perfectly ordered crystals, without zero-point energy, spin–orbit coupling, a Hubbard U or long-range dispersion forces."}, "values": {"volume_Å3_per_atom": 16.3, "density_g_per_cm3": 4.03, "formation_energy_eV_per_atom": -1.265, "cohesive_energy_eV_per_atom": 4.12, "band_gap_eV": 4.35, "least_direct_gap_eV": 4.53, "magnetic_order": "none"}, "structure": {"cell": {"a": 4.581, "b": 13.176, "c": 6.826, "beta": 127.69}, "sites": [["As", "4e", 0.1502, 0.1512, 0.1454], ["As", "4e", 0.2886, 0.1029, 0.7481], ["O", "4e", -0.0086, 0.6051, 0.6508], ["O", "4e", 0.1438, 0.2172, 0.5734], ["O", "4e", 0.3121, 0.6435, 0.4526]], "relaxed_in": "r²SCAN", "starting_structure": "a measured one from the Crystallography Open Database", "before_relaxation": {"space_group": "P2_1/c", "cell": {"a": 4.53, "b": 12.99, "c": 6.698, "beta": 128.56}, "sites": [["As", "4e", 0.1459, 0.1496, 0.1416], ["As", "4e", 0.2846, 0.1017, 0.7423], ["O", "4e", 0.01, 0.6025, 0.6613], ["O", "4e", 0.1271, 0.219, 0.5647], ["O", "4e", 0.3156, 0.6381, 0.4608]]}}, "measured": ["Measured at an unlisted temperature: a = 4.530 Å, b = 12.990 Å, c = 6.698 Å and β = 128.56° (Pertlik, Monatshefte für Chemie - Chemical Monthly, 1978; COD 9009693). The relaxed volume is 5.8% larger. In the measured cell, the relaxed fractional coordinates put every atom within 0.09 Å of its measured place."], "notes_on_the_results": {"notes": ["Relaxed As₂O₃: space group P2_1/c, 20 atoms in the primitive cell, 16.30 Å³ per atom, 4.03 g/cm³", "Neighbours: As1 has 3 O (1 at 1.79, 1 at 1.80 and 1 at 1.81 Å) [AsO₃ trigonal pyramid]. As2 has 3 O (1 at 1.78, 1 at 1.79 and 1 at 1.80 Å) [AsO₃ trigonal pyramid]. O1 has 2 As at 1.79 and 1.81 Å (126° apart). O2 has 2 As at 1.78 and 1.80 Å (134° apart). O3 has 2 As at 1.79 and 1.80 Å (126° apart).", "The strongest bonds, judged by their lengths, form layers, and the shortest contact between those is O–O at 3.46 Å.", "Formation energy: −1.265 eV per atom, from black As (space group Cmce, not its usual form) and O₂ molecules.", "Magnetism: no moments survive from a start with parallel spins.", "Band gap (r²SCAN): 4.35 eV, indirect, from a point near k = (0.07, 0, 0.04) to a point near k = (0.34, 0, −0.61). The least direct gap is 4.53 eV, at a point near k = (0.29, 0, −0.57). Here k is in the reciprocal axes of the conventional cell."]}, "run_times": {"this_calculation": ["r²SCAN single point (20 atoms, 30 k-points, spin-polarised): 48 s on 4 vCPUs (AMD EPYC).", "r²SCAN relaxation, 2 runs (20 atoms): 13 s (112 k-points, 2 steps) and 46 s (30 k-points, 9 steps) on 16 vCPUs (AMD EPYC).", "r²SCAN single point with band energies (20 atoms, 30 k-points, bands at 81 k-points): 14 s on 16 vCPUs (AMD EPYC).", "r²SCAN single point with band energies, 2 runs (20 atoms, 30 k-points): 15 s (bands at 10 k-points) and 19 s (bands at 21 k-points) on 4 vCPUs (AMD EPYC).", "Together these used 25 vCPU-minutes."]}}